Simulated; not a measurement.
{"film": "amorphous Ga–Zn oxide (Ga:Zn = 1:5)", "defect": "one N in place of an O", "series": "N atoms in place of O in amorphous Ga–Zn oxide (Ga:Zn = 1:5), from site to site", "method": "Plane-wave PAW DFT in our DFT code, at the one k-point (¼, ¼, ¼) and at the film's own fixed lattice. r²SCAN found the structures, with the middle of a smooth cutoff at 330 eV in the searches and then at 540 eV. HSE06, DD-PBE0 and HISS are single points at those structures, at 510 eV. DD-PBE0 has 1/ε∞ = 0.288 of exact exchange, by the film's calculated ε∞, and HISS is a double range-separated hybrid. An even number of electrons was relaxed without spin, and then tested for a lower magnetic state in r²SCAN, but not in the hybrids. \"HSE06, relaxed\" is no single point, but has each structure converged again in HSE06. At each charge DFT relaxed starting structures about the site. Where a first round of those gave a form of the wanted sort, with an even number of electrons, a learned potential proposed more. The lowest form of that sort was taken, which needn't be the lowest in the cell. Where hops were searched, it then settled, step by step, into any lower minimum that it reaches with its charge kept, either over less than 0.2 eV or, if that minimum is no hop away, by a way no higher than its lowest hop. The film wasn't annealed about it. At −1 it's the ion N³⁻ at the chosen O's site, or within 2.5 Å of it. At 0 that N has one hole, and at +1 it's bonded to a neighbouring O, wherever the two then lie. A lone N with two holes, or one that is bonded to several O, wasn't searched. A single hole counts as trapped if two atoms have at least 0.45 of its spin in r²SCAN, by Hirshfeld's moments. r²SCAN tends to spread a hole, and to distort the film too little about it. It may find none where a hybrid would, and the hybrids' single points may bind one too weakly. That, or a missed form, would make the correlation energy U too low. A formation energy has the Fermi level at the same method's conduction edge, counts N from ½N₂ and O from ½O₂ at rest, and has Kumagai and Oba's correction for a charge's images. A level (q/q′) is the Fermi level at which those charges' lowest forms tie. Unless they say otherwise, levels are counted from the same method's conduction edge in the perfect cell, with its atoms at rest, so a positive one is in the band. The valence edge is that cell's highest filled level, and a level under it means that the holes would rather be in the band. Two charges' forms may lie at different places, and what is calculated from both then includes the energy of that move. The edges are from a 2×2×2 mesh through Γ. Electrons that spread over more than a quarter of the atoms are the band's, and give no value. Atoms' charges and spins, lengths and harmonic wavenumbers are r²SCAN's, the last with all but the defect's own atoms held. A free energy adds the ideal gases, those atoms' modes and an O₂'s spin states, less the chosen O's three modes for each O of the film that those atoms include or replace, and no other change in the film's vibrations or edges. To see whether the glass itself had relaxed, each of r²SCAN's forms was undone and relaxed, which can miss a gain. A form one hop away wasn't, and may include one. It's the end of a hop that was recorded, and others may end lower. In, Ga and Zn count as bonded to O, F or N within 2.65, 2.35 and 2.5 Å, and to Cl within 0.35 more. Two anions are bonded within 2.1 Å, or 2.3 with Cl. A metal's count of O leaves out an added O₂. Its bond to O is broken or made if it passes that length by 0.15 Å on both sides. Coordinates are in Å from the middle of the defect's anions, or from the O that has most of a lone hole, as are a form's distances to the chosen site and to other forms. The film's change leaves out any atom that is added or taken out, with its bonds.", "film's_making": "The film is modelled by 7 cubic, periodic and stoichiometric cells of 150 atoms, with no surface and no hydrogen of their own. A learned potential cooled each from a melt, at 30 K/ps from 1,900 to 700 K, at no pressure. Most compositions were cooled more slowly, but those like this one then tend to crystallise. 1 more of this film's cells was dropped for beginning to crystallise. r²SCAN relaxed the cells to zero pressure, though a cube keeps a shear stress of about 1 GPa, and aged them: it put a vacancy (neutral, and +2) or a proton at each O, or a hydride beside each metal atom, relaxed, undid that and relaxed again, and kept any form that was over 0.04 eV lower with no O–O or metal–metal bond. A wider search can still find lower ones. A sputtered or ALD film isn't made so, and its structure may differ.", "known_errors": "At 30 sites of ten such defects in three compositions, r²SCAN's search was repeated with up to twice the starts and other random shakes. Of their 55 forms, 51 kept their energy within 0.05 eV. The other four differed by 0.3 to 0.5 eV (20 to 35% of r²SCAN's mean gap), two each way, so a search can miss a lower form. In cells four times as large, relaxed again in r²SCAN at the lower cutoff and with no new search, 55 formation energies moved by 0.13 eV, and 39 levels by 0.12 (root mean squares; both about 9% of that gap). Those of charged added O, of two holes and of two trapped electrons moved by up to 0.5. At the same structures, 16 r²SCAN levels differed in VASP by 0.04 eV, and 47 formation energies by 0.08 (root mean squares; 3 and 6% of that gap). From each method's conduction edge, 27 two-electron levels of added O, and of N, F or Cl in an O's place, lay on average 0.60 eV higher in r²SCAN than in the RPA with G₀W₀'s edge, and 0.42 higher in HSE06 (20 and 14% of G₀W₀'s gap). DD-PBE0's and HISS's differed from the RPA's by 2 and 4% of it (root mean squares).", "lab_check": "No energy or level of this defect in an amorphous film was compared with a measurement, so those and their trends with composition are unchecked. In crystals, the enthalpies of making Zn₃N₂, GaN and InN from their metals' oxides and N₂, with O₂ given off, were compared with measured ones, at 298 K and with r²SCAN's harmonic modes. HSE06's were 8% too low (0.39 eV for each N; a root mean square), which misses our bar of 0.2 eV, DD-PBE0's 8%, r²SCAN's 6% and HISS's 3%. HSE06's changes between metals were off by 22% of the measured changes, within our bar of 50%. In crystalline ZnO, the (0/−1) level's depth under the conduction edge was compared with a measured optical threshold. HSE06's was 45% too shallow (0.95 eV), which misses our bar of 0.3 eV, r²SCAN's 72%, DD-PBE0's 30% and HISS's 27%, though a threshold can overstate a level's depth. There HSE06 puts most of the neutral form's hole on N, as is observed. The level's change between oxides is unchecked. HSE06's gap of amorphous InGaZnO₄ is 21% under measured ones, and DD-PBE0's and HISS's are 8 to 9% over.", "cell": {"atoms": "Ga12 Zn60 O78", "side_Å": 12.34, "film's_density_g/cm³": 5.27}, "site": "cell 5, site 116 (GaZn3), an O that was chosen at random, apart from its cell's others", "that_O_in_the_perfect_film": {"its_metals_(and_how_many_O_each_has)": "Ga at 1.87 Å (4 O), Zn at 2.02 Å (4 O), Zn at 2.03 Å (4 O), Zn at 2.12 Å (5 O)", "Bader_charge_e": -1.31, "electron's_potential_energy_over_the_mean_at_O_eV": -0.05, "atoms_within_3.5_Å_of_it_xyz": "O 0.00 0.00 0.00; Ga -0.65 -1.74 0.20; Zn -0.48 1.82 -0.73; Zn 1.78 -0.90 -0.35; Zn 0.13 1.02 1.85; O 0.97 -2.60 0.34; O 0.11 2.76 0.86; O -1.85 0.96 2.16; O -1.51 -2.25 -1.40; O 1.71 -1.25 -2.24; O 1.45 -0.18 2.73; O -0.16 1.82 -2.61; O -1.89 -2.19 1.46; O 3.35 -0.45 0.62; Zn -0.20 -1.96 -2.85; O -2.37 2.48 -0.64"}, "cell's_gap_eV": {"r²SCAN": 1.3, "HSE06": 2.52, "DD-PBE0": 3.59, "HISS": 3.4, "HSE06, relaxed": 2.54}, "calculated_static_permittivity_in_the_correction": 11.1, "charges": [{"charge": "+1", "starting_structures": "42, of which 1 shared their charge with a band, or had no bond to hold it", "it_is": "N bonded to an O", "bonds": ["O–N at 1.545 Å"], "its_anions": [{"atom": "O", "its_metals_(and_how_many_O_each_has)": "Zn at 2.03 Å (4 O), Zn at 2.06 Å (4 O), Zn at 2.36 Å (4 O)", "Bader_charge_e": -0.88}, {"atom": "N", "its_metals_(and_how_many_O_each_has)": "Ga at 1.91 Å (3 O), Zn at 1.97 Å (4 O), Zn at 1.98 Å (3 O)", "Bader_charge_e": -0.94}], "from_the_chosen_site_Å": 1.81, "film's_change": {"furthest_move": "Zn by 1.00 Å", "move_over_0.5_Å": "2 Zn and 2 O", "bonds_broken": "2 Zn–O", "bonds_made": "1 Zn–O"}, "atoms_within_3.5_Å_xyz": "O -0.55 0.19 0.50; N 0.55 -0.19 -0.50; Zn 1.75 0.59 0.85; Ga 0.57 -2.09 -0.76; Zn 0.72 1.39 -1.67; Zn -1.85 -1.34 0.76; Zn -1.33 2.09 0.27; O 1.40 2.49 0.06; O -1.14 2.07 -1.69; O -0.61 -2.83 0.43; O -2.85 -0.95 -1.00; Zn -2.40 0.62 -2.06; O 1.48 1.54 2.67; O 2.89 -0.77 1.69", "its_own_atoms'_wavenumbers_cm⁻¹": [756, 700, 459, 444, 283, 247], "highest_filled_Kohn–Sham_level,_where_it's_over_the_valence_edge_and_lies_at_the_defect,_from_the_conduction_edge_eV": {"r²SCAN": -1.04, "HSE06": -2.17, "DD-PBE0": -3.23, "HISS": -3.07, "HSE06, relaxed": -2.04}, "formation_energy_eV": {"r²SCAN": 5.82, "HSE06": 6.09, "DD-PBE0": 6.59, "HISS": 6.71, "HSE06, relaxed": 6.08}, "of_which_the_images'_correction_in_r²SCAN_eV": 0.14, "to_add_for_a_free_energy_eV": {"against": "1 bar of N₂ and 0.2 bar of O₂"}}, {"charge": "0", "starting_structures": "8, of which 1 shared their charge with a band, or had no bond to hold it", "its_anions": [{"atom": "N", "its_metals_(and_how_many_O_each_has)": "Ga at 1.91 Å (3 O), Zn at 1.97 Å (3 O), Zn at 1.99 Å (3 O), Zn at 2.17 Å (4 O)", "Bader_charge_e": -1.25, "spin": 0.61}], "atoms_with_at_least_0.1_of_the_hole's_spin": [{"atom": "N", "its_metals_(and_how_many_O_each_has)": "Ga at 1.91 Å (3 O), Zn at 1.97 Å (3 O), Zn at 1.99 Å (3 O), Zn at 2.17 Å (4 O)", "Bader_charge_e": -1.25, "spin": 0.61, "is_the_defect's_own_atom": true}], "from_the_chosen_site_Å": 0.07, "film's_change": {"furthest_move": "Zn by 0.50 Å", "bonds_broken": "1 Zn–O"}, "atoms_within_3.5_Å_xyz": "N 0.00 0.00 0.00; Ga -0.63 -1.79 0.21; Zn -0.51 1.78 -0.67; Zn 1.76 -0.88 -0.30; Zn 0.17 1.05 1.89; O 0.99 -2.67 0.32; O 0.09 2.81 0.92; O -1.80 0.91 2.18; O 1.73 -1.28 -2.20; O 1.46 -0.23 2.71; O -1.48 -2.32 -1.40; O -0.15 1.79 -2.57; O -1.86 -2.26 1.49; Zn 1.10 0.43 -3.26; O -2.37 2.47 -0.60; Zn -0.18 -2.00 -2.84; O 3.39 -0.52 0.63", "formation_energy_eV": {"r²SCAN": 4.56, "HSE06": 4.77, "DD-PBE0": 4.8, "HISS": 4.9, "HSE06, relaxed": 4.74}}, {"charge": "−1", "starting_structures": "23", "it_is": "a nitride ion", "its_anions": [{"atom": "N", "its_metals_(and_how_many_O_each_has)": "Ga at 1.88 Å (3 O), Zn at 1.92 Å (3 O), Zn at 1.96 Å (3 O), Zn at 1.97 Å (4 O)", "Bader_charge_e": -1.56}], "from_the_chosen_site_Å": 0.18, "film's_change": {"furthest_move": "Zn by 1.01 Å", "move_over_0.5_Å": "1 Zn and 1 O", "bonds_broken": "1 Zn–O", "bonds_made": "1 Zn–O"}, "atoms_within_3.5_Å_xyz": "N 0.00 0.00 0.00; Ga -0.67 -1.75 0.13; Zn -0.57 1.71 -0.67; Zn 1.69 -0.91 -0.42; Zn 0.03 0.75 1.82; O 0.91 -2.73 0.21; O -1.97 0.85 2.18; O 1.41 -0.52 2.73; O -0.07 3.00 0.98; O -0.23 1.77 -2.63; O -1.52 -2.39 -1.47; O 1.71 -1.38 -2.32; O -1.91 -2.32 1.39; O 3.33 -0.63 0.56; Zn 1.02 0.38 -3.27; O -2.45 2.40 -0.66", "its_own_atoms'_wavenumbers_cm⁻¹": [741, 501, 465], "highest_filled_Kohn–Sham_level,_where_it's_over_the_valence_edge_and_lies_at_the_defect,_from_the_conduction_edge_eV": {"r²SCAN": -0.64, "HSE06": -1.68, "DD-PBE0": -2.71, "HISS": -2.44, "HSE06, relaxed": -1.69}, "formation_energy_eV": {"r²SCAN": 3.92, "HSE06": 3.7, "DD-PBE0": 3.29, "HISS": 3.58, "HSE06, relaxed": 3.69}, "of_which_the_images'_correction_in_r²SCAN_eV": 0.13, "to_add_for_a_free_energy_eV": {"against": "1 bar of N₂ and 0.2 bar of O₂", "100 °C": -0.04}}], "between_the_charges'_forms_in_r²SCAN_Å": {"+1 and 0": 1.8, "+1 and −1": 1.8, "0 and −1": 0.2}, "levels_from_the_conduction_edge_eV": {"(+1/−1)": {"r²SCAN": -0.95, "HSE06": -1.2, "DD-PBE0": -1.65, "HISS": -1.57, "HSE06, relaxed": -1.2}, "(+1/0)": {"r²SCAN": -1.26, "HSE06": -1.32, "DD-PBE0": -1.79, "HISS": -1.81, "HSE06, relaxed": -1.34}, "(0/−1)": {"r²SCAN": -0.64, "HSE06": -1.07, "DD-PBE0": -1.51, "HISS": -1.32, "HSE06, relaxed": -1.06}}, "those_levels_over_the_valence_edge_eV": {"(+1/−1)": {"r²SCAN": 0.35, "HSE06": 1.33, "DD-PBE0": 1.94, "HISS": 1.83, "HSE06, relaxed": 1.34}, "(+1/0)": {"r²SCAN": 0.04, "HSE06": 1.2, "DD-PBE0": 1.8, "HISS": 1.59, "HSE06, relaxed": 1.2}, "(0/−1)": {"r²SCAN": 0.66, "HSE06": 1.45, "DD-PBE0": 2.09, "HISS": 2.08, "HSE06, relaxed": 1.48}}, "correlation_energy_U,_the_second_electron's_level_less_the_first's_eV": {"r²SCAN": 0.62, "HSE06": 0.25, "DD-PBE0": 0.29, "HISS": 0.49, "HSE06, relaxed": 0.28}, "stablest_of_these_charges_at_the_conduction_edge,_before_any_hop": {"r²SCAN": "−1", "HSE06": "−1", "DD-PBE0": "−1", "HISS": "−1", "HSE06, relaxed": "−1"}, "those_methods_agree_on_it": true, "formation_energy_of_this_site's_bare_vacancy,_before_any_settling_elsewhere,_by_charge_eV": {"+2": {"r²SCAN": 3.67, "HSE06": 4.07, "DD-PBE0": 5.02, "HISS": 5.03, "HSE06, relaxed": 4.09}, "0": {"r²SCAN": 4.04, "HSE06": 3.98, "DD-PBE0": 4.09, "HISS": 4.48, "HSE06, relaxed": 3.97}}, "energy_of_filling_it_from_½N₂,_with_electrons_at_the_conduction_edge_eV": {"from charge 0 to −1": {"r²SCAN": -0.12, "HSE06": -0.28, "DD-PBE0": -0.8, "HISS": -0.9, "HSE06, relaxed": -0.28}, "from charge +2 to −1": {"r²SCAN": 0.25, "HSE06": -0.37, "DD-PBE0": -1.72, "HISS": -1.46, "HSE06, relaxed": -0.4}}, "note_on_the_runs": "A run of rough relaxations has up to four, with the time of all and the steps of the longest.", "run_times": ["rough r²SCAN relaxations of a search, in our DFT code, 37 runs (150 atoms): 62 to 2,152 s each on 4 vCPUs (AMD EPYC, Intel Xeon).", "relaxations with a learned potential, and not DFT, 2 runs (150 atoms): 5 to 7 s each on one shared H100.", "r²SCAN relaxation and single point, in our DFT code, 4 runs (150 atoms): 164 to 772 s each on 8 vCPUs (AMD EPYC, Intel Xeon).", "single points in HSE06, DD-PBE0, HISS, with the search for lower states, in our DFT code, 3 runs (150 atoms): 35 to 96 s each on one H100.", "HSE06 relaxation and single point, in our DFT code, 3 runs (150 atoms): 19 to 43 s each on one H100.", "r²SCAN force constants by finite differences, in our DFT code, 3 runs (150 atoms): 157 to 310 s each on 8 vCPUs (AMD EPYC, Intel Xeon).", "the molecule N₂ in each method, with its modes, in our DFT code (2 atoms): 271 s on 8 vCPUs (AMD EPYC 9755).", "the molecule O₂ in each method, in our DFT code (2 atoms): 270 s on 8 vCPUs (AMD EPYC).", "single points in HSE06, DD-PBE0, HISS, with the search for lower states, in our DFT code (150 atoms): 496 s on 16 vCPUs (AMD EPYC).", "HSE06 relaxation and single point, in our DFT code (150 atoms): 290 s on 16 vCPUs (AMD EPYC).", "single points in r²SCAN, HSE06, DD-PBE0, HISS, with the search for lower states, in our DFT code (150 atoms): 4,962 s on 16 vCPUs (Intel Xeon).", "single points in HSE06, with the search for lower states, in our DFT code (150 atoms): 33 s on one H100."]}